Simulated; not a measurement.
{"material": "amorphous W₅₁Hf₃₉Ni₁₀", "nominal_atomic_percent": {"Hf": 39.0, "Ni": 10.0, "W": 51.0}, "how_its_cells_were_made": "The learned potential PET-MAD-S 1.6 cooled 6 melts of about 100 atoms (starting temperature 2700 to 3200 K) at 21 to 25 K/ps, with its pressure corrected to DFT's, to 45% of their starting temperature, and then to 300 K in a few ps. VASP, in r²SCAN at one k-point, without spin, then relaxed each glass's atoms and volume at 0 K. So fast a quench leaves more disorder than a real glass has, and the composition may really crystallise or unmix.", "cell": "Number 2 of 6. One cell's values scatter about the glass's.", "atoms_in_the_cell": {"Hf": 39, "Ni": 10, "W": 51}, "structure": {"method": "A learned potential's quench, relaxed in r²SCAN by VASP.", "cubic_cell_side_angstrom": 12.164, "positions_angstrom": {"Hf": [[6.85, 9.09, 0.97], [8.3, 2.45, 9.0], [9.48, 3.0, 11.86], [7.16, 4.36, 6.86], [1.61, 9.4, 10.43], [1.81, 4.07, 11.97], [7.2, 2.13, 2.33], [5.08, 10.87, 7.38], [7.72, 5.07, 10.13], [4.15, 0.84, 2.69], [10.3, 0.2, 9.18], [8.63, 11.69, 1.32], [11.86, 3.68, 4.09], [5.04, 6.75, 2.16], [6.49, 2.68, 11.73], [2.51, 11.5, 0.21], [11.35, 11.81, 12.06], [8.01, 8.85, 5.97], [10.51, 3.2, 6.94], [10.15, 8.83, 1.18], [2.89, 8.03, 4.31], [9.97, 10.93, 6.01], [11.25, 11.13, 2.99], [5.89, 9.01, 4.06], [9.54, 5.82, 5.36], [2.87, 6.63, 10.48], [10.41, 1.78, 2.16], [11.34, 4.69, 10.17], [5.61, 11.79, 0.09], [3.66, 1.88, 11.21], [11.91, 9.87, 8.02], [6.61, 11.94, 4.99], [1.32, 1.93, 1.89], [1.8, 5.5, 2.64], [8.23, 7.15, 2.85], [7.23, 7.41, 8.34], [2.31, 4.05, 8.93], [1.17, 0.59, 9.63], [0.23, 7.0, 12.14]], "Ni": [[12.15, 2.64, 8.83], [8.8, 0.36, 3.8], [3.22, 6.05, 0.7], [0.05, 2.15, 11.54], [0.39, 9.78, 0.66], [9.39, 5.4, 8.05], [10.4, 7.75, 7.11], [2.22, 11.75, 7.12], [6.44, 11.35, 2.57], [11.25, 9.41, 10.6]], "W": [[11.12, 6.39, 2.83], [11.9, 5.44, 7.48], [10.27, 7.23, 9.69], [11.67, 4.24, 1.1], [3.57, 1.4, 8.27], [8.59, 1.26, 6.39], [1.49, 2.43, 6.57], [0.76, 10.26, 5.26], [3.69, 11.22, 9.83], [6.09, 1.6, 7.13], [4.35, 8.52, 9.03], [4.06, 3.68, 6.68], [2.84, 3.11, 4.06], [2.45, 8.4, 1.15], [4.49, 3.77, 2.05], [3.9, 1.02, 5.65], [4.29, 5.35, 4.68], [8.13, 0.54, 10.98], [6.9, 4.8, 3.62], [8.82, 2.99, 4.53], [4.64, 8.15, 6.53], [4.29, 9.15, 11.68], [9.33, 4.42, 2.47], [5.64, 2.78, 4.62], [1.47, 0.68, 4.54], [8.28, 7.75, 11.16], [8.84, 10.35, 11.1], [5.41, 3.28, 9.14], [7.8, 11.58, 8.11], [12.02, 0.49, 7.04], [1.88, 10.77, 2.79], [9.75, 5.96, 0.24], [5.84, 0.63, 9.63], [3.54, 10.72, 4.92], [10.5, 8.57, 4.41], [4.94, 5.76, 8.57], [4.26, 9.99, 2.14], [7.19, 5.21, 0.81], [6.46, 6.65, 5.43], [0.47, 8.45, 2.84], [0.42, 7.55, 5.68], [4.67, 4.62, 11.32], [5.79, 7.04, 11.06], [2.34, 9.28, 7.2], [0.65, 7.28, 8.84], [11.02, 1.15, 4.88], [8.56, 9.97, 3.47], [6.44, 9.9, 10.05], [2.76, 6.51, 7.21], [9.14, 9.43, 8.72], [1.51, 5.1, 5.57]]}}, "density": {"method": "The volume that VASP's r²SCAN gave after the learned potential's quench.", "known_error": "Against 31 measured amorphous metals it was 3% high on average, and its root-mean-square error in a change was 9%.", "g_per_cm3": 15.6}, "resistivity": {"method": "Calculated by the Kubo–Greenwood formula, in r²SCAN without spin, by our plane-wave PAW DFT code, at 500 eV on a shifted 3×3×3 mesh. The formula's delta function is broadened to a half-width of 0.1 eV at 1/e of its height. The conductivity is averaged over the axes. The structure is VASP's relaxed one, with no thermal motion, so the temperature enters only by the Fermi function. Spin–orbit coupling, localisation beyond the cell, and a real sample's impurities, voids and surfaces are left out.", "known_error": "It narrowly missed our bar on 93 measured amorphous metals with under 40% of Mn, Fe and Co. It was about 10% low on average, and the root-mean-square error of the logarithm was 26% (32% among films), against 53% for one constant. By a split made afterwards, the 71 that are based on transition metals give 21% against 28%, with 83% of clearly different pairs in the right order, where our bar is 85%. All ten that measure over 300 µΩ cm came out at 0.4 to 0.7 of that. Only one of the 93 held nitrogen, and none was a boride or phosphide of an early transition metal.", "at_300_k_microohm_cm": 168.0, "at_other_broadenings_microohm_cm": {"0.05 eV": 169.0, "0.2 eV": 166.0, "0.4 eV": 157.0}, "notes_on_the_results": {"cautions": ["Among the checked alloys that were calculated at 100 to 200 µΩ cm, one constant did as well as this method (22%), so a small difference from another such alloy may not be real."]}}, "density_of_states": {"method": "Our sums over the same levels, in r²SCAN without spin, by our plane-wave PAW DFT code, each broadened by exp(−x²/s²) with s = 0.15 eV, and counting both spins.", "known_error": "It wasn't checked against measurements. A measured Sommerfeld coefficient is larger than the bare one, by the electrons' coupling to vibrations and spins.", "at_the_fermi_level_per_ev_and_atom": 0.77}, "run_times": ["r²SCAN ground state and Kubo–Greenwood sums in our DFT code (100 atoms): 589 s on 16 vCPUs (AMD EPYC)."]}